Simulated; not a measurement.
{"step": "the O vacancy + H₂ → 2 H on its cations", "site": "a vacancy of O", "place": "2.6 Å into the amorphous Al₂O₃ from interface 1, amorphous Al₂O₃ under amorphous SiO₂", "stack": "amorphous Al₂O₃ on amorphous SiO₂", "series": ["the reactions of one O vacancy (at O194, a vacancy of O) in a stack of amorphous Al₂O₃ on amorphous SiO₂, by the reagent", "the step the O vacancy + H₂ → 2 H on its cations, at the O vacancy of amorphous Al₂O₃ in a stack of amorphous Al₂O₃ on amorphous SiO₂, by its depth at interface 1, amorphous Al₂O₃ under amorphous SiO₂"], "model": "The clean cell has 235 atoms and is 11.0 × 11.0 Å in the plane. It repeats 11 Å of amorphous Al₂O₃ and 13 Å of amorphous SiO₂, with no vacuum. The periodic stack has 11 Å of amorphous Al₂O₃ and 13 Å of amorphous SiO₂, with two abrupt interfaces and no hydrogen. Both glasses were melted and quenched together, with walls to keep their cations from mixing, on the learned potential NEP89, and then annealed on the learned potential PET-MAD, while a restraint kept the layers from polarising along the normal. This one was chosen from 8 that r²SCAN relaxed, by their energies, gaps, built-in fields and odd coordinations. r²SCAN aged it by keeping whichever of 140 local disturbances lowered it, and relaxed its atoms and its period at a fixed area. It is one model of many possible local structures.", "method": "Plane-wave PAW DFT in our DFT code, with waves that fade out about a cutoff of 510 eV and end at 561, the one k-point (¼, ¼, ¼) and 0.01 eV of Gaussian smearing. A model of springs sketched routes for this step, with its possible partners and the sides from which they meet. A learned potential followed those, and proposed 2 routes. The meta-GGA r²SCAN took a single point at each one's top, and relaxed the ends of the lowest 1, with all atoms free in a fixed lattice. It ran a climbing-image nudged elastic band of five inner images on 1 of them. The screened hybrid HSE06 then relaxed that route's ends and band again. The values in the double range-separated hybrid HISS are single points on HSE06's structures. The values in r²SCAN+rVV10 and the GGA RPBE are single points on r²SCAN's structures. The periodic images of each stage's fitted dipole are removed by this study's own model of layered dielectrics. Every functional's start, top and end were solved with a search for lower electronic states. This is one step at one site of one model, and another mechanism can be lower. The energies have no vibrations, tunnelling or temperature.", "known_errors": "Against 10 measured activation energies of H₂'s reaction with dangling bonds and of the H's loss, with zero-point terms, HSE06 was 0.35 eV off on average (16% of their size). That missed our marks, but beat predicting no change between like cases. The others' mean misses were: HISS 0.36 eV (17%), r²SCAN 0.39 eV (18%). At the Si and Ge of a channel, its barriers counted from H₂ in the gas were on average 0.33 eV too low (21%), and its energies to free an H atom 0.48 eV too high (18%). Some of the measured barriers count from H₂ dissolved in the oxide, which could move that first error by 0.1 eV (6%) either way. Those are all in Si, SiGe, SiC or SiO₂, and no other material's, passivant's or step's energy was checked. In 162 cases drawn at random, a wider search from another seed found a top over 0.1 eV lower in r²SCAN for 11, by up to 1.05 eV (65% of its barrier). In 124 cases, VASP's r²SCAN barrier on the same structures differed by 0.01 eV on average (0.9%). A site alone was relaxed once from the clean stack's structure, with no search for lower forms. ", "notes": ["The two paths differ in whether Al13–H236 changes, so some of the functionals' spread may come from that."], "conventions": "The reaction energy is the end's less the start's. Each is this route's own local minimum, with the reactants or the products side by side, and their lowest form can lie well under it. Atoms keep their numbers in the clean stack, but for added ones and the site's own H, which follow those, and z runs across the layers. Each near atom is given in one periodic image, so a bond may cross the cell's edge. An IAO charge is an atom's charge in our DFT code's intrinsic atomic orbitals.", "bonds_in_HSE06": {"broken": ["Al2–Al13", "H236–H237"], "formed": ["Al2–H236", "Al13–H237"]}, "barrier_eV": {"HSE06": 0.33, "HISS": 0.41, "r²SCAN": 0.2, "r²SCAN+rVV10": 0.2, "RPBE": 0.27}, "reverse_barrier_eV": {"HSE06": 2.34, "HISS": 2.63, "r²SCAN": 2.34, "r²SCAN+rVV10": 2.33, "RPBE": 2.03}, "reaction_energy_eV": {"HSE06": -2.01, "HISS": -2.22, "r²SCAN": -2.14, "r²SCAN+rVV10": -2.14, "RPBE": -1.76}, "eV over the neutral site alone and H₂ in the gas": {"start": {"HSE06": 1.03, "HISS": 1.01, "r²SCAN": 1.01, "r²SCAN+rVV10": 0.92, "RPBE": 1.39}, "top": {"HSE06": 1.36, "HISS": 1.42, "r²SCAN": 1.21, "r²SCAN+rVV10": 1.12, "RPBE": 1.65}, "end": {"HSE06": -0.98, "HISS": -1.21, "r²SCAN": -1.12, "r²SCAN+rVV10": -1.22, "RPBE": -0.38}}, "agreement_of_the_functionals": {"spread_of_the_barrier": "0.21 eV, or 64% of HSE06's barrier", "all_give_the_reaction_energy_one_sign": true}, "paths": {"HSE06": {"distance_along_it_angstrom": [0.0, 0.65, 1.34, 2.47, 3.6, 4.7, 5.89], "uncorrected_energy_eV": [0.0, 0.1, 0.33, -1.14, -1.49, -1.83, -2.02], "lengths_angstrom": {"Al2–Al13": [2.75, 2.8, 2.96, 3.21, 3.18, 3.34, 3.39], "Al2–H236": [2.42, 2.33, 2.33, 2.37, 1.7, 1.61, 1.63], "Al13–H237": [2.71, 2.36, 1.98, 1.64, 1.57, 1.54, 1.56], "Al30–H236": [2.99, 2.73, 2.51, 2.46, 2.47, 2.49, 2.76], "H236–H237": [0.75, 0.77, 0.96, 2.09, 2.35, 2.37, 2.41]}}, "r²SCAN": {"distance_along_it_angstrom": [0.0, 1.18, 2.19, 3.07, 3.97, 4.99, 5.96], "uncorrected_energy_eV": [0.0, 0.2, -1.09, -1.54, -1.68, -2.03, -2.15], "lengths_angstrom": {"Al2–Al13": [2.76, 2.95, 3.2, 3.12, 3.27, 3.35, 3.41], "Al2–H236": [2.4, 2.34, 2.4, 1.85, 1.64, 1.61, 1.64], "Al13–H236": [3.42, 2.81, 2.92, 2.85, 2.55, 2.12, 1.94], "Al13–H237": [2.68, 2.01, 1.64, 1.6, 1.55, 1.54, 1.56], "Al30–H236": [2.98, 2.53, 2.46, 2.52, 2.45, 2.57, 2.81], "H236–H237": [0.75, 0.93, 1.95, 2.31, 2.37, 2.39, 2.42]}}}, "hydrogen's_vibrations_in_r²SCAN": {"moving_atoms_with_all_others_held": ["H236", "H237"], "harmonic_modes_per_cm": {"start": [405, 472, 604, 874, 989, 4115], "top": [340, 785, 918, 1093, 1544, 1892], "end": [613, 745, 890, 912, 1759, 2021], "H₂ in the gas": [4437]}, "note": "The top's unstable mode needs atoms that are held here, so it isn't among these, and the top's zero-point term keeps a mode too many.", "zero_point_energy_to_add_eV": {"barrier": {"H": -0.055, "D": -0.039}, "top_over_H₂_in_the_gas": {"H": 0.13, "D": 0.09}, "reverse_barrier": {"H": -0.023, "D": -0.016}, "reaction_energy": {"H": -0.032, "D": -0.023}}}, "rates": {"about": "Estimates as (kT/h) exp(−barrier/kT), with any zero-point term above, and with no entropy or tunnelling. They are for atoms that already lie as at that end, so the supply of a reactant isn't in them. A barrier under 0.15 eV has none, nor has a path with no top between its ends, or an end that is held or that lies over a dip. The isotope ratio is from the harmonic partition functions of the modes above. An error of 0.1 eV is a factor of 18 at 125 °C, and of 6 at 400 °C.", "forward at 125 °C": {"log10_per_second": {"HSE06": 9.4, "HISS": 8.4, "RPBE": 10.2}, "spread_in_decades": 1.8, "rate_over_that_with_D_for_every_moving_H": 1.9}, "forward at 400 °C": {"log10_per_second": {"HSE06": 11.1, "HISS": 10.5, "RPBE": 11.5}, "spread_in_decades": 1.0, "rate_over_that_with_D_for_every_moving_H": 1.5}, "reverse at 125 °C": {"log10_per_second": {"HSE06": -16.4, "HISS": -20.1, "r²SCAN": -16.4, "r²SCAN+rVV10": -16.3, "RPBE": -12.5}, "spread_in_decades": 7.6, "rate_over_that_with_D_for_every_moving_H": 1.1}, "reverse at 400 °C": {"log10_per_second": {"HSE06": -4.2, "HISS": -6.4, "r²SCAN": -4.2, "r²SCAN+rVV10": -4.1, "RPBE": -1.9}, "spread_in_decades": 4.5, "rate_over_that_with_D_for_every_moving_H": 1.1}}, "electrons_in_HSE06": {"gap of amorphous Al₂O₃, eV": 5.44, "start": {"iao_charges": {"H236": 0.06, "H237": 0.04, "Al13": 0.87, "Al2": 0.97, "Al30": 1.34}, "localised orbitals over the valence edge of amorphous Al₂O₃": [{"eV": 2.22, "spin": "both", "filling": 1.0, "largest_shares": {"Al13": 0.33, "Al2": 0.24, "H237": 0.06, "O62": 0.05}}]}, "top": {"iao_charges": {"H236": -0.16, "H237": 0.01, "Al13": 0.98, "Al2": 1.11, "Al30": 1.34}, "localised orbitals over the valence edge of amorphous Al₂O₃": [{"eV": 2.29, "spin": "both", "filling": 1.0, "largest_shares": {"H236": 0.2, "Al13": 0.2, "H237": 0.16, "Al2": 0.11}}, {"eV": 6.2, "spin": "both", "filling": 0.0, "largest_shares": {"Al13": 0.14, "H236": 0.05, "H237": 0.05, "O218": 0.03}}]}, "end": {"iao_charges": {"H236": -0.27, "H237": -0.24, "Al13": 1.06, "Al2": 1.25, "Al30": 1.36}, "localised orbitals over the valence edge of amorphous Al₂O₃": [{"eV": 0.76, "spin": "both", "filling": 1.0, "largest_shares": {"H237": 0.4, "H236": 0.14, "O218": 0.1, "O71": 0.07}}]}}, "ends_in_HSE06": {"start": [{"atom": "H236", "bonds_angstrom": {"H237": 0.753}}, {"atom": "H237", "bonds_angstrom": {"H236": 0.753}}, {"atom": "Al13", "bonds_angstrom": {"O224": 1.797, "O96": 1.833, "O218": 1.887, "Al2": 2.749}, "bond_angles_degrees": [83.3, 90.9, 97.8, 108.6, 115.7, 146.1]}, {"atom": "Al2", "bonds_angstrom": {"O54": 1.747, "O112": 1.838, "O62": 1.846, "Al13": 2.749}, "bond_angles_degrees": [97.6, 100.7, 100.9, 103.1, 123.2, 134.6]}, {"atom": "Al30", "bonds_angstrom": {"O177": 1.728, "O96": 1.771, "O175": 1.799, "O60": 1.808}, "bond_angles_degrees": [96.5, 98.9, 107.7, 113.6, 120.6, 120.9]}], "end": [{"atom": "H236", "bonds_angstrom": {"Al2": 1.63}}, {"atom": "H237", "bonds_angstrom": {"Al13": 1.559}}, {"atom": "Al13", "bonds_angstrom": {"H237": 1.559, "O224": 1.803, "O96": 1.808, "O218": 1.844}, "bond_angles_degrees": [83.7, 98.4, 105.3, 110.3, 110.6, 136.8]}, {"atom": "Al2", "bonds_angstrom": {"H236": 1.63, "O54": 1.761, "O112": 1.767, "O62": 1.827}, "bond_angles_degrees": [96.6, 98.9, 101.0, 104.4, 111.2, 142.9]}, {"atom": "Al30", "bonds_angstrom": {"O177": 1.732, "O96": 1.788, "O60": 1.797, "O175": 1.808}, "bond_angles_degrees": [94.4, 98.0, 108.7, 113.8, 118.9, 124.7]}]}, "near_atoms_in_HSE06_angstrom": {"start": {"H237": [0.83, -0.1, 0.25], "H236": [1.45, -0.51, 0.22], "Al2": [-0.7, -1.61, 0.11], "Al13": [-1.65, 0.97, 0.03], "O177": [0.69, -0.06, -2.28], "O96": [-0.51, 2.22, -0.67], "O54": [0.06, -1.7, 1.68], "Al30": [0.72, 1.59, -1.78], "O224": [-1.59, 1.07, 1.83], "Al11": [2.34, 1.22, 0.97], "O112": [0.57, -2.55, -0.84], "O57": [0.97, 1.56, 1.92], "O60": [2.28, 1.49, -0.86], "Al19": [1.43, -1.63, -2.09], "O62": [-2.22, -2.55, -0.33], "O118": [3.42, -0.2, 0.92], "Si156": [-0.36, -1.43, 3.19], "O179": [3.05, -1.36, -1.54], "O72": [-1.48, 0.72, -3.36], "Al32": [3.52, 0.33, -1.47], "O218": [-3.16, 2.08, 0.24], "Al38": [-0.48, 3.88, 0.01], "O178": [-3.82, -0.47, 1.17], "Al22": [3.15, -1.74, 2.04], "O166": [-1.95, -1.66, 3.26], "Al34": [-2.4, -2.56, -2.13], "O71": [-3.36, -1.11, -2.3], "O175": [0.51, 2.76, -3.12], "Al4": [-3.49, 1.25, 1.9], "Al52": [-3.68, -2.12, 0.62], "Al36": [-1.61, 2.51, -3.55], "Al45": [-3.24, 0.25, -3.55], "O110": [-1.14, -4.54, 1.62], "O73": [-3.37, 2.06, -3.21], "Al9": [-5.09, -1.13, -2.01]}, "top, those over 0.1 Å from the start": {"H237": [0.0, 0.0, 0.0], "H236": [0.93, 0.04, 0.19], "Al2": [-0.61, -1.71, 0.18], "O54": [0.19, -1.69, 1.71], "Al11": [2.22, 1.16, 0.93], "O57": [0.99, 1.66, 2.02], "O166": [-1.91, -1.69, 3.16]}, "end, those over 0.1 Å from the start": {"H237": [-2.71, 0.48, -1.15], "H236": [-0.68, -0.27, -0.11], "Al2": [-0.51, -1.85, 0.27], "Al13": [-1.95, 1.21, -0.01], "O96": [-0.65, 2.26, -0.7], "O54": [0.47, -1.68, 1.71], "Al30": [0.6, 1.54, -1.75], "O224": [-1.72, 1.0, 1.77], "O112": [0.62, -2.65, -0.83], "O57": [0.83, 1.54, 1.84], "O60": [2.14, 1.42, -0.83], "O62": [-2.16, -2.38, -0.32], "O118": [3.27, -0.21, 0.92], "Si156": [-0.22, -1.43, 3.16], "Al32": [3.42, 0.28, -1.42], "O218": [-3.29, 2.37, 0.51], "Al38": [-0.57, 3.93, -0.04], "O178": [-3.92, -0.41, 1.18], "Al22": [2.98, -1.73, 2.01], "O166": [-1.79, -1.78, 2.88], "O71": [-3.45, -1.27, -2.48], "Al4": [-3.62, 1.3, 1.98], "Al52": [-3.69, -2.03, 0.56], "O110": [-1.14, -4.41, 1.48]}}, "run_times": ["r²SCAN relaxation in our DFT code (235 atoms): 40 s on 16 vCPUs (AMD EPYC).", "r²SCAN single point with a search for lower states in our DFT code, 5 runs (234 to 236 atoms): 67 to 429 s each on 16 vCPUs (AMD EPYC, Intel Xeon).", "sketches of the reaction's routes from a model of springs: 4 s on 2 vCPUs (AMD EPYC).", "searches for saddles and their ends with a learned potential, and not DFT (236 atoms): 32 s on one shared H100.", "r²SCAN single point in our DFT code, 2 runs (236 atoms): 27 to 36 s each on 16 vCPUs (AMD EPYC 9R45, Intel Xeon).", "r²SCAN relaxation of a reaction's end in our DFT code, 3 runs (234 to 236 atoms): 65 to 104 s each on 16 vCPUs (AMD EPYC, AMD EPYC 9755, Intel Xeon).", "r²SCAN elastic band in our DFT code (236 atoms): 1,054 s on 16 vCPUs (Intel Xeon).", "HSE06 relaxation in our DFT code (235 atoms): 16 s on one H200.", "HSE06 single point with a search for lower states in our DFT code (235 atoms): 25 s on one H200.", "HSE06 relaxation of a reaction's end in our DFT code, 3 runs (234 to 236 atoms): 218 to 465 s each on 16 vCPUs (AMD EPYC, Intel Xeon).", "HSE06 elastic band in our DFT code (236 atoms): 2,983 s on 16 vCPUs (AMD EPYC).", "HSE06 single point with a search for lower states in our DFT code, 4 runs (234 to 236 atoms): 802 to 1,686 s each on 16 vCPUs (AMD EPYC, Intel Xeon).", "HISS single point with a search for lower states in our DFT code, 4 runs (234 to 236 atoms): 777 to 2,012 s each on 16 vCPUs (AMD EPYC, AMD EPYC 9755, Intel Xeon, Intel Xeon 6975P-C).", "HISS single point with a search for lower states in our DFT code (235 atoms): 36 s on one H200.", "RPBE single point with a search for lower states in our DFT code, 5 runs (234 to 236 atoms): 61 to 273 s each on 16 vCPUs (AMD EPYC, AMD EPYC 9755, Intel Xeon).", "r²SCAN+rVV10 single point with a search for lower states in our DFT code, 5 runs (234 to 236 atoms): 94 to 283 s each on 16 vCPUs (AMD EPYC, Intel Xeon).", "r²SCAN displacements of hydrogen in our DFT code, 3 runs (236 atoms): 258 to 290 s each on 16 vCPUs (Intel Xeon)."]}